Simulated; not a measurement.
{"formula": "Ca3SnS4", "space_group": "P4/mmm", "property": "phonon spectrum", "method": {"name": "harmonic phonons by finite displacements in r²SCAN", "program": "Our DFT code for the forces and phonopy 4.13 for the interpolation, with our own scripts for the force constants and sums", "known_error": "In our tests of r²SCAN, 11 of 136 crystals with a measured structure had an imaginary mode, and in 7 crystals whose lowest mode was at 20i to 73i cm⁻¹, VASP's lay within 9 cm⁻¹ of it."}, "notes": ["The force constants are from frozen waves at 12 distinct wavevectors, on a superlattice that is at least 16 Å across.", "The LO–TO splitting is from Born charges and ε∞ found by perturbation theory in our DFT code with r²SCAN.", "The optical frequencies at Γ are without the shift of the longitudinal modes.", "The zone's boundary is listed only where a wave doubles the cell.", "The dispersion's lines are in the reciprocal axes of the conventional cell, and run from Γ up to the wave that doubles the primitive cell. A point with * is interpolated, which is least sure for the lowest branches, and can make a real mode imaginary. At ζ = 0 the longitudinal modes have their shift for that direction.", "A negative frequency is an imaginary one.", "The values leave out spin–orbit coupling."], "caution": "Some of these results are doubtful; see the notes after them.", "values": {"has_imaginary_modes": true, "most_imaginary_frequency_cm-1": -112, "most_imaginary_at": "A", "highest_frequency_cm-1": 329, "optical_frequencies_at_gamma_cm-1": [-52, -52, 63, 63, 83, 83, 92, 112, 112, 167, 177, 207, 220, 220, 222, 222, 226, 227, 227, 264, 273], "highest_longitudinal_frequency_at_gamma_cm-1": 329, "frequencies_at_zone_boundary_cm-1": {"A": [-112, -112, 81, 81, 81, 135, 135, 144, 148, 156, 160, 160, 176, 178, 178, 223, 228, 229, 229, 236, 236, 238, 244, 244], "M": [-111, -111, 75, 79, 79, 115, 129, 137, 137, 159, 159, 178, 178, 183, 208, 214, 222, 225, 229, 229, 235, 235, 244, 244], "Z": [-52, -52, 38, 38, 42, 42, 72, 88, 88, 101, 112, 112, 152, 202, 204, 220, 220, 223, 223, 226, 226, 245, 296, 324], "X": [71, 73, 121, 122, 128, 153, 154, 156, 176, 189, 190, 192, 195, 203, 203, 208, 214, 223, 238, 238, 257, 260, 271, 272], "R": [71, 74, 115, 138, 149, 154, 154, 155, 157, 173, 190, 190, 195, 203, 208, 211, 221, 222, 228, 229, 263, 264, 273, 278]}, "dispersion_cm-1": {"(ζ, 0, 0)": {"ζ = 0": [-52, 0, 0, 0, 63, 63, 83, 83, 92, 112, 112, 122, 167, 177, 207, 220, 222, 222, 227, 227, 227, 264, 273, 284], "ζ = 1/8*": [30, 32, 56, 67, 78, 84, 93, 94, 118, 119, 132, 154, 166, 182, 207, 211, 218, 219, 223, 226, 227, 272, 276, 297], "ζ = 1/4": [55, 56, 83, 91, 98, 116, 130, 134, 148, 165, 169, 175, 191, 204, 204, 209, 211, 212, 214, 227, 228, 268, 286, 312], "ζ = 3/8*": [67, 69, 101, 113, 130, 142, 142, 152, 163, 192, 197, 198, 199, 202, 204, 204, 207, 221, 226, 229, 234, 258, 281, 304], "ζ = 1/2": [71, 73, 121, 122, 128, 153, 154, 156, 176, 189, 190, 192, 195, 203, 203, 208, 214, 223, 238, 238, 257, 260, 271, 272]}, "(ζ, ζ, 0)": {"ζ = 0": [-52, 0, 0, 0, 63, 63, 83, 83, 92, 112, 112, 122, 167, 177, 207, 220, 222, 222, 227, 227, 227, 264, 273, 284], "ζ = 1/8*": [29, 40, 54, 72, 79, 80, 102, 105, 131, 132, 140, 166, 178, 192, 203, 208, 220, 225, 227, 227, 230, 271, 277, 296], "ζ = 1/4": [23, 65, 65, 96, 102, 108, 132, 146, 154, 162, 180, 188, 195, 202, 207, 212, 214, 225, 226, 229, 236, 244, 264, 277], "ζ = 3/8*": [-42, 73, 87, 87, 112, 129, 130, 136, 152, 157, 172, 183, 185, 204, 205, 216, 218, 223, 226, 232, 233, 240, 242, 244], "ζ = 1/2": [-111, -111, 75, 79, 79, 115, 129, 137, 137, 159, 159, 178, 178, 183, 208, 214, 222, 225, 229, 229, 235, 235, 244, 244]}, "(0, 0, ζ)": {"ζ = 0": [-52, -52, 0, 0, 0, 63, 63, 83, 83, 112, 112, 112, 170, 177, 220, 220, 222, 222, 224, 227, 227, 260, 273, 329], "ζ = 1/8*": [-52, -52, 10, 10, 23, 61, 61, 84, 84, 111, 112, 112, 167, 179, 220, 220, 222, 222, 224, 227, 227, 254, 279, 328], "ζ = 1/4*": [-52, -52, 21, 21, 45, 56, 56, 86, 86, 109, 112, 112, 161, 184, 220, 220, 221, 223, 223, 227, 227, 248, 287, 327], "ζ = 3/8*": [-52, -52, 30, 30, 49, 49, 63, 87, 87, 105, 112, 112, 154, 193, 213, 220, 220, 223, 223, 226, 226, 245, 294, 325], "ζ = 1/2": [-52, -52, 38, 38, 42, 42, 72, 88, 88, 101, 112, 112, 152, 202, 204, 220, 220, 223, 223, 226, 226, 245, 296, 324]}}, "density_of_states": {"bin_width_cm-1": 20, "percent_of_modes": [0, 1, 2, 7, 5, 6, 8, 9, 8, 11, 14, 15, 7, 3, 2, 1, 0], "percent_imaginary": 0.7}, "mean_frequency_cm-1": null, "zero_point_energy_meV_per_atom": null, "vibrational_entropy_J_per_K_mol_atoms": null, "isochoric_heat_capacity_J_per_K_mol_atoms": null}, "structure": {"cell": {"a": 4.05, "c": 11.494}, "sites": [["Ca", "1a", 0, 0, 0], ["Ca", "2h", 0.5, 0.5, 0.2491], ["Sn", "1b", 0, 0, 0.5], ["S", "1c", 0.5, 0.5, 0], ["S", "1d", 0.5, 0.5, 0.5], ["S", "2g", 0, 0, 0.2468]], "relaxed_in": "r²SCAN", "starting_structure": "a calculated one from the Alexandria database"}, "ground_state": {"method": "r²SCAN", "program": "our DFT code", "energy_above_hull_meV_per_atom": 34, "magnetic_order": "none"}, "notes_on_the_results": {"notes": ["There are imaginary modes at 4 of the 12 wavevectors that were calculated. The lowest calculated mode is 112i cm⁻¹ at A. It has 86% of its kinetic energy on S and 14% on Sn, and moves the atoms mostly perpendicular to c. S moves furthest. So the crystal would distort at 0 K, unless zero-point motion prevents it. Heat can make such a structure stable, which harmonic phonons can't show.", "The sums over the modes don't count as values, since they need every mode to be real. With every imaginary mode, which is 0.7% of all, taken as a real one of the same size, the sums over the zone give a mean frequency of 176 cm⁻¹, a zero-point energy of 32.7 meV per atom, and at 298 K an entropy of 32.1 and a heat capacity of 23.3 J/(K·mol of atoms).", "The remaining notes are on the crystal's structure and ground state.", "At its size, the gap in r²SCAN is typically 20 to 40% too narrow, by our tests, and can be under half the real one."]}, "run_times": {"this_property": ["Our DFT code, r²SCAN single point, 15 runs (8 atoms, 128 k-points): 9 to 20 s each on 4 vCPUs, summing to 4.4 min.", "Our DFT code, r²SCAN single point, 41 runs: from 8 s (16 atoms, 64 k-points) to 28 s (32 atoms, 32 k-points) on 16 vCPUs (AMD EPYC), summing to 12 min.", "Our DFT code, r²SCAN DFPT permittivity and Born charges with their ground state (8 atoms, 196 k-points, 507-point k-mesh for the density and further k-points of its own for the field's response): 46 s on 16 vCPUs (AMD EPYC).", "phonopy, phonon spectrum and thermal properties from given force constants (8 atoms): 2 s on 4 vCPUs (Intel Xeon).", "phonopy, phonon density of states from given force constants (8 atoms): 2 s on 4 vCPUs (AMD EPYC).", "phonopy, phonon dispersion from given force constants (8 atoms): 2 s on 4 vCPUs (Intel Xeon).", "Together these used 3.6 vCPU-hours."]}}